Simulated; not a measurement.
{"formula": "Mg2SiO4", "space_group": "Pnma", "property": "the elastic constants, and the bulk, shear and Young's moduli", "method": {"name": "small strains, starting from the crystal as relaxed in LAK", "program": "VASP 6.6.1", "run_in": "LAK", "as_run": ["VASP strained the relaxed crystal, in LAK."], "in_general": "The cell is strained slightly along each independent direction, its atoms are relaxed, and the elastic constants are read from the stresses, in the ground state's own method and magnetic order. The moduli are Hill's means for a dense polycrystal at 0 K. They say how a perfect crystal gives at first, and nothing of when it yields or breaks. Our DFT code, VASP or ABINIT gives the forces and stresses, and our own scripts fit the constants to them. Outside our DFT code they also relax the atoms, and they correct VASP's stress for its cutoff."}, "notes": ["VASP strained the relaxed crystal, in LAK."], "caution": "Some of these results are doubtful; see the notes after them.", "values": {"bulk_modulus_in_GPa": null, "shear_modulus_in_GPa": null, "Young's_modulus_in_GPa": null}, "structure": {"cell": {"a": 10.183, "b": 5.974, "c": 4.75}, "sites": [["Mg", "4a", 0, 0, 0], ["Mg", "4c", 0.223, 0.25, 0.4912], ["Si", "4c", 0.4058, 0.25, 0.9259], ["O", "4c", 0.0531, 0.25, 0.722], ["O", "4c", 0.4083, 0.25, 0.2656], ["O", "8d", 0.1631, 0.5328, 0.276]], "relaxed_in": "LAK", "starting_structure": "a measured one from the Crystallography Open Database"}, "notes_on_the_results": {"notes": ["Stiffness: no reliable result. Two cells with opposite strains lie on average 0.04 meV per atom lower than they would if their stress were linear in the strain, so the stresses give no reliable elastic constants. That happens where the atoms are about to shift off their places, and any strain of that kind tips them.", "A linear fit to the stresses all the same gives, in GPa, C₁₁ = 210, C₁₂ = 75.0, C₁₃ = 69.5, C₂₂ = 249, C₂₃ = 70.8, C₃₃ = 345, C₄₄ = 85.7, C₅₅ = 85.8, C₆₆ = 70.9 (atoms relaxed under strains of about 1%, x along a and y in the plane of a and b). Hill's mean of those gives a bulk modulus of 135 GPa and a shear modulus of 86.1 GPa. These numbers may be far off, and don't count as results."]}, "run_times": {"this_calculation": ["The learned potential PET-OMat, finite-difference Hessian to precondition DFT's relaxation, 7 runs (28 atoms): 11 to 14 s each on 4 vCPUs (AMD EPYC), summing to 83 s.", "VASP, LAK relaxation in a fixed cell for the elastic constants, 7 runs (28 atoms, 90 k-points): from 7.5 min (4 steps) to 16 min (2 steps) on 16 vCPUs, summing to 65 min.", "Together these used 17 vCPU-hours."]}}